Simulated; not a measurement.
{"formula": "Cu2HgSiSe4", "space_group": "I-42m", "property": "surface energy and band edges", "of": {"face": "(1 1 2)", "terminations": ["half a plane of Se, with Cu2HgSi at 2.30 Å beneath it as cut", "half a plane of Se, with 2 Se at 0.09 Å beneath it as cut"]}, "method": {"name": "r²SCAN on a slab", "program": "dft"}, "notes": ["The cut leaves half of one plane on each side, and a face that ends in a whole plane can have very different values.", "The cut breaks 5.4 Cu–Se (2.41 Å), 2.7 Hg–Se (2.69 Å) and 0.9 Si–Se (2.31 Å) bonds per nm², for the two new faces together.", "The slab's two sides differ, so its energy and stress are their means, and any pair of numbers is in the order of the terminations.", "The slab is bare and stoichiometric. A learned potential (PET-OMat) chose its cut.", "The values leave out spin–orbit coupling.", "The remaining notes are on the crystal's structure and ground state.", "r²SCAN puts Cu's and Ag's filled d levels too high, so such a compound's gap is typically 0.6 to 1.1 eV too narrow, and can close."], "caution": "Some of these results are doubtful; see the notes after them.", "structure": {"cell": {"a": 5.754, "c": 10.88}, "sites": [["Cu", "4d", 0, 0.5, 0.25], ["Hg", "2a", 0, 0, 0], ["Si", "2b", 0, 0, 0.5], ["Se", "8i", 0.2211, 0.2211, 0.3674]], "relaxed_in": "r²SCAN", "starting_structure": "a calculated one from the Alexandria database", "slab": {"atoms": 96, "thickness_A": 19.5, "surface_cell": {"a": 8.14, "b": 13.59, "gamma": 90.0}}}, "values": {"mean_surface_energy_J_per_m2": null, "ionisation_energy_eV": null, "electron_affinity_eV": null}, "ground_state": {"method": "r²SCAN", "program": "dft", "energy_above_hull_meV_per_atom": 0, "magnetic_order": "none"}, "notes_on_the_results": {"notes": ["As cut, the slab seems to have an electric field inside, from a polar cut or from charge that passes between its sides, and it wasn't relaxed. Another termination of this face needn't have one. Such a field tilts a slab's levels, and makes its energy depend on its thickness. So its figures are unreliable, and none is given as a value."], "on_the_method": {"known_error": "None applies, since it gives no value."}}, "run_times": {"this_property": ["The learned potential PET-OMat, first guess at the structure, which DFT may not use (8 atoms): 9 s on 4 vCPUs (AMD EPYC).", "The learned potential PET-OMat, screening and relaxations of candidate slabs, 3 runs (at most 128 atoms): from 52 s (1 face) to 6.5 min (13 faces) on 16 vCPUs (AMD EPYC), summing to 8.3 min.", "r²SCAN relaxation in a fixed cell, 8 runs (cell with vacuum): from 25 s (32 atoms, 16 k-points, 2 steps) to 2.4 min (64 atoms, 12 k-points, 6 steps) on 16 vCPUs (AMD EPYC), summing to 10 min.", "r²SCAN single point, 10 runs: from 21 s (8 atoms, 175 k-points) to 2.9 min (8 atoms, 1,120 k-points) on 4 vCPUs (AMD EPYC), summing to 11 min.", "r²SCAN single point, 20 runs: from 21 s (32 atoms, 25 k-points, cell with vacuum) to 5.0 min (96 atoms, 28 k-points, cell with vacuum) on 16 vCPUs (AMD EPYC), summing to 30 min.", "r²SCAN single point with band energies, 4 runs (cell with vacuum): from 42 s (32 atoms, 25 k-points, bands at 28 k-points) to 3.0 min (64 atoms, 15 k-points, bands at 17 k-points) on 16 vCPUs (AMD EPYC), summing to 7.9 min.", "r²SCAN single point with band energies, 2 runs (8 atoms, bands at 1 k-point): 6 s (75 k-points) and 9 s (5×5×5 k-mesh) on 4 vCPUs (AMD EPYC).", "HSE06 single point with band energies, 2 runs (8 atoms, 75 k-points): 19 s (bands at 1 k-point) and 25 s (bands at 3 k-points) on 16 vCPUs (AMD EPYC).", "HSE06 single point, 5 runs: from 14 s (8 atoms, 75 k-points) to 4.5 min (48 atoms, 6 k-points, cell with vacuum) on 16 vCPUs (AMD EPYC), summing to 10 min.", "Together these used 19 vCPU-hours.", "These runs were for 6 cuts of its faces together."]}}